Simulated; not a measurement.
{"formula": "Mn4Ge2CN", "space_group": "P-3m1", "property": "magnetic ground state among collinear orders", "method": {"name": "r²SCAN", "program": "dft", "known_error": "On metals of V to Ni other than oxides and halides in our tests, it told rightly whether a magnet has a net moment or is an antiferromagnet in 82 of 96, made strong magnets' net moments 14% too large on average, and gave moments to 13 of 22 that have no magnetic order. Its competing phases and elements may have used any of our builds. Put on one zero, their energies agreed within 0.13 meV per atom in nine of ten, but about one magnetic run in fifty ended in another state."}, "notes": ["The moments are spins alone, and a site's is that within a sphere whose radius is about 0.4 of its atom's shortest bond.", "A label such as Mn1 counts that element's sites, in the structure's order.", "Plain r²SCAN's moments in the antiferromagnetic metals that we tested were about right where the measured ones are large, but 1 to 2 μB too high where those are about 2 μB or less. Plain r²SCAN also gives moments, small or large, to many metals that have no magnetic order.", "r²SCAN's large moments on Mn made several metals' volumes over 5% too large in our tests."], "caution": "Some of these results are doubtful; see the notes after them.", "values": {"magnetic_order": "antiferromagnetic", "kind_of_order_is_decided_in_this_method": true, "net_moment_μB_per_formula_unit": 0.0, "site_moments_μB": {"Mn1": [2.7, -2.7], "Mn2": [3.21, -3.21], "Ge": [0.08, -0.08], "C": [0.11, -0.11]}, "list_of_orders": [{"order": "the ground state's order (spins opposed in 2/3 of the Mn1–Mn1 pairs at 2.77 Å, none of the Mn1–Mn2 pairs at 4.00 Å and none of the Mn2–Mn2 pairs at 4.14 Å)", "energy_meV_per_magnetic_atom": -129}, {"order": "spins opposed in 1/3 of the Mn1–Mn1 pairs at 2.77 Å, none of the Mn1–Mn2 pairs at 4.00 Å and none of the Mn2–Mn2 pairs at 4.14 Å", "energy_meV_per_magnetic_atom": -118}, {"order": "spins opposed in 2/3 of the Mn1–Mn1 pairs at 2.77 Å, all of the Mn1–Mn2 pairs at 4.00 Å and none of the Mn2–Mn2 pairs at 4.14 Å", "energy_meV_per_magnetic_atom": -98}, {"order": "spins opposed in 1/3 of the Mn1–Mn1 pairs at 2.77 Å, all of the Mn1–Mn2 pairs at 4.00 Å and all of the Mn2–Mn2 pairs at 4.14 Å", "energy_meV_per_magnetic_atom": -87}, {"order": "parallel spins", "energy_meV_per_magnetic_atom": 0}]}, "structure": {"cell": {"a": 2.998, "c": 12.418}, "sites": [["Mn", "2d", "1/3", "2/3", 0.087], ["Mn", "2d", "1/3", "2/3", 0.4088], ["Ge", "2d", "1/3", "2/3", 0.7542], ["C", "1a", 0, 0, 0], ["N", "1b", 0, 0, 0.5]], "relaxed_in": "r²SCAN", "starting_structure": "a calculated one from the Open Quantum Materials Database"}, "ground_state": {"method": "r²SCAN", "program": "dft", "energy_above_hull_meV_per_atom": 103}, "notes_on_the_results": {"notes": ["By their coarse meshes of k-points, the list's energies can be several meV off.", "Spins are opposed in 2/3 of the Mn1–Mn1 pairs at 2.77 Å and in 2/3 of the Mn2–Mn2 pairs at 2.85 Å. The spins form alternating (110) layers, 1.5 Å apart. The pairs that N bridges at over 140° are Mn–N–Mn at 4.14 Å (180°), all parallel.", "This is the lowest state found from 33 collinear starts. The list's distances and energies, per Mn, are from rougher runs with fewer k-points, on one structure close to the final one. With the two compared states relaxed and with the full k-points, this state lies 131 meV per Mn below parallel spins. The list leaves out further states, from −71 up.", "In its magnetic order, a distortion strains the crystal by up to 0.4% and shifts atoms by up to 0.08 Å, which is averaged out in the structure that is given. Before that averaging, Mn2 has 3 N (1 at 2.01 and 2 at 2.10 Å)."]}}